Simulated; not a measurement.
{"material": "AlN with Mg on 4.17% of the cation sites and O on 4.17% of the anion sites, stress-free", "wanted": "its permittivity, stiffness and piezoelectric constants", "series": ["AlN with n Mg on cation sites and n O on anion sites, in a cell of 48 formula units, stress-free: the number n changes", "Wurtzites with 2 Mg on cation sites and 2 O on anion sites, in a cell of 48 formula units, stress-free: the host changes", "AlN with 2 X on cation sites and 2 O on anion sites, in a cell of 48 formula units, stress-free: the element X changes"], "method": "Plane-wave PAW DFT in our DFT code, at 0 K, in a neutral periodic cell of 48 formula units, Al46Mg2N46O2, with a smooth cutoff centred at 570 eV (510 in HSE06). Structures were searched with the learned potential PET-MAD, and relaxed on the forces of r²SCAN+rVV10. The cations are in one fixed quasi-random arrangement. Vacancies and guest anions are on the lowest sites that a search of the stress-free phase found. The cell's a and c are relaxed, and it keeps its hexagonal shape. Values in r²SCAN, PBEsol, LDA and HSE06 are each relaxed again in that functional, on its own lattice. Gaps are between the last filled and the first empty level on four k-points that include Γ, after a search for lower electronic states. Optical permittivities and Born charges are by perturbation theory, on k-points that our DFT code refines. The ions' harmonic response, the stiffness and the Berry phases are by finite differences on the k-point (¼, ¼, ¼), and in HSE06 on those four points.", "definitions": "Permittivities are relative and at fixed strain, stiffnesses are at fixed field, and piezoelectric constants are the proper ones. All are those of one domain, with no part from moving walls, hopping defects or a change of phase. Axis 3 is c, from a cation to the anion that it bonds along c, and the tensors are averaged about it. d33f = e33/C33 and e31f = e31 − e33·C13/C33 are a clamped film's, kt² = e33²/(e33² + ε₀·ε33·C33), and the sound speed is the longitudinal one at open circuit. The effective polar frequency is that at which one vibration with all the Born charges' strength would give the ions' part of the permittivity. The shifts are means along axis 3, for a field or a strain along it, and linearity is tested only there. Coordinations are Hoppe's effective ones.", "known_errors": ["Mean errors of r²SCAN+rVV10 against measurements at room temperature, with marks that were set beforehand: undoped wurtzites' stiffness, 5% on 15 values (mark 10%); undoped wurtzites' piezoelectric constants, 17% on 6 values (mark 20%); undoped wurtzites' static permittivity, 8% on 5 values (mark 15%); AlScN's stiffness, 5% on 14 values (mark 10%) and 8% on 6 changes with doping (mark 50%); AlScN's piezoelectric constants e, 10% on 11 values (mark 20%) and 22% on 2 changes with doping (mark 50%); AlScN's piezoelectric constants d, 13% on 7 values (mark 30%); d33 in wurtzite alloys other than AlScN, 57% on 4 values (mark 30%), which misses; their gain in d33, 37% on 6 changes with doping (mark 50%); AlN alloys' coupling, 36% on 7 values (mark 30%) and 65% on 2 changes with doping (mark 50%), which misses; AlN alloys' sound speed, 6% on 5 values (mark 7%) and 20% on 3 changes with doping (mark 50%); AlN alloys' static permittivity, 19% on 8 values (mark 20%); wurtzites' optical permittivity, 12% on 11 values (mark 10%) and 37% on 5 changes with doping (mark 50%), which misses.", "For AlN and its alloys alone, the sizes were off by these amounts: static permittivity −35 to +15% (9 values); constants e −13 to +24% (14 values); constants d −22 to +28% (9 values); coupling −4 to +94% (7 values); stiffness −16 to +14% (19 values); optical permittivity −6 to −3% (3 values).", "Most alloys' measured values are films' or resonators', and laboratories differ by up to about half, so that error may not all be the method's. Strained films, GaN's piezoelectric constants and hosts other than AlN, GaN and ZnO weren't checked against measurements.", "Against denser k-meshes, in three alloys, the semilocal permittivities, stiffnesses and e33 moved by 0.2% at most, and the shears' e by under 2%.", "In 8 polar cells VASP, along our DFT code's patterns of shifts, differed on average by 12.6% in the ions' part of ε33, 1.2% in e33 and 0.3% in C33.", "In 12 nitride alloys, the standard deviation between two or three quasi-random arrangements was 0 to 8% in e33, 1 to 12% in d33f and 0 to 5% in ε33."], "phases": {"wurtzite": {"static_permittivity_33": {"r²SCAN+rVV10": 9.2, "r²SCAN": 9.23, "PBEsol": 9.87, "LDA": 9.59, "HSE06": 9.21}, "static_permittivity_11": {"r²SCAN+rVV10": 7.7, "r²SCAN": 7.73, "PBEsol": 8.21, "LDA": 8.01, "HSE06": 7.68}, "optical_permittivity_33": {"r²SCAN+rVV10": 4.33, "r²SCAN": 4.31, "PBEsol": 4.71, "LDA": 4.61, "HSE06": 4.25}, "optical_permittivity_11": {"r²SCAN+rVV10": 4.14, "r²SCAN": 4.13, "PBEsol": 4.49, "LDA": 4.4, "HSE06": 4.08}, "e33_C_per_m2": {"r²SCAN+rVV10": 1.56, "r²SCAN": 1.51, "PBEsol": 1.63, "LDA": 1.69, "HSE06": 1.57}, "e31_C_per_m2": {"r²SCAN+rVV10": -0.61, "r²SCAN": -0.59, "PBEsol": -0.65, "LDA": -0.67, "HSE06": -0.61}, "e15_C_per_m2": {"r²SCAN+rVV10": -0.32, "r²SCAN": -0.31, "PBEsol": -0.35, "LDA": -0.37, "HSE06": -0.33}, "d33_pm_per_V": {"r²SCAN+rVV10": 5.6, "r²SCAN": 5.4, "PBEsol": 6.6, "LDA": 6.5, "HSE06": 5.8}, "d31_pm_per_V": {"r²SCAN+rVV10": -2.3, "r²SCAN": -2.2, "PBEsol": -2.7, "LDA": -2.7, "HSE06": -2.3}, "d15_pm_per_V": {"r²SCAN+rVV10": -2.7, "r²SCAN": -2.6, "PBEsol": -3.2, "LDA": -3.3, "HSE06": -2.7}, "d33f_pm_per_V": {"r²SCAN+rVV10": 4.27, "r²SCAN": 4.14, "PBEsol": 4.87, "LDA": 4.81, "HSE06": 4.35}, "e31f_C_per_m2": {"r²SCAN+rVV10": -1.07, "r²SCAN": -1.03, "PBEsol": -1.17, "LDA": -1.22, "HSE06": -1.09}, "thickness_coupling_kt2_percent": {"r²SCAN+rVV10": 7.5, "r²SCAN": 7.1, "PBEsol": 8.3, "LDA": 8.7, "HSE06": 7.7}, "C33_GPa": {"r²SCAN+rVV10": 364, "r²SCAN": 364, "PBEsol": 335, "LDA": 351, "HSE06": 361}, "C11_GPa": {"r²SCAN+rVV10": 394, "r²SCAN": 393, "PBEsol": 365, "LDA": 382, "HSE06": 392}, "C12_GPa": {"r²SCAN+rVV10": 139, "r²SCAN": 136, "PBEsol": 134, "LDA": 142, "HSE06": 139}, "C13_GPa": {"r²SCAN+rVV10": 108, "r²SCAN": 106, "PBEsol": 107, "LDA": 113, "HSE06": 110}, "C44_GPa": {"r²SCAN+rVV10": 118, "r²SCAN": 119, "PBEsol": 107, "LDA": 112, "HSE06": 119}, "sound_speed_along_c_km_per_s": {"r²SCAN+rVV10": 10.99, "r²SCAN": 10.98, "PBEsol": 10.63, "LDA": 10.77, "HSE06": 10.96}, "gap_eV": {"r²SCAN+rVV10": 4.57, "r²SCAN": 4.59, "PBEsol": 3.81, "LDA": 4.09, "HSE06": 5.32}, "lattice_constants_A": {"r²SCAN+rVV10": [3.112, 4.976], "r²SCAN": [3.115, 4.983], "PBEsol": [3.122, 4.986], "LDA": [3.097, 4.948], "HSE06": [3.113, 4.972]}, "what_explains_them_in_r²SCAN+rVV10": {"c_over_a": 1.599, "mean_u": 0.3823, "least_and_most_buckling_of_a_column_A": [0.51, 0.61], "volume_per_cation_site_A3": 20.86, "density_g_per_cm3": 3.26, "by_element": {"Al": {"coordination": 4.0, "bond_A": 1.887, "bader_charge_e": 2.5, "born_charge_11_33_e": [2.53, 2.68], "shift_against_N_pm_per_MV_per_cm": 0.21, "shift_against_N_pm_per_percent_of_strain": 0.94}, "Mg": {"coordination": 4.0, "bond_A": 2.02, "bader_charge_e": 1.7, "born_charge_11_33_e": [1.86, 2.06], "shift_against_N_pm_per_MV_per_cm": 0.23, "shift_against_N_pm_per_percent_of_strain": 1.77}, "N": {"coordination": 4.0, "bond_A": 1.889, "bader_charge_e": -2.5, "born_charge_11_33_e": [-2.51, -2.66]}, "O": {"coordination": 3.8, "bond_A": 1.925, "bader_charge_e": -1.79, "born_charge_11_33_e": [-2.19, -2.5], "shift_against_N_pm_per_MV_per_cm": -0.03, "shift_against_N_pm_per_percent_of_strain": 0.24}}, "vacancies'_and_guest_anions'_sites": [{"what": "O", "bonded_sites": ["Al", "Al", "Al", "Mg"], "nearest_dopant_A": 1.9}, {"what": "O", "bonded_sites": ["Al", "Al", "Al", "Mg"], "nearest_dopant_A": 1.9}], "effective_polar_frequency_11_33_per_cm": [671, 607], "ions'_part_of_the_permittivity_33": {"linear": 4.87, "between fields of ±1 MV/cm": 4.87}, "with_the_ions_clamped": {"e33_C_per_m2": -0.41, "C33_GPa": 459}, "ions'_part_of_e33_C_per_m2": {"linear": 1.97, "between strains of ±0.5%": 1.97}}}}, "changes": {"from": "AlN, stress-free", "the wurtzite phase's static permittivity along c": {"r²SCAN+rVV10": 0.05, "r²SCAN": 0.06, "PBEsol": 0.08, "LDA": 0.06, "HSE06": 0.06, "methods_agree_on_the_sign": "too close to tell"}, "the wurtzite phase's e33, in C/m²": {"r²SCAN+rVV10": 0.05, "r²SCAN": 0.05, "PBEsol": 0.04, "LDA": 0.05, "HSE06": 0.04, "methods_agree_on_the_sign": "yes"}, "the wurtzite phase's d33 with its plane clamped, in pm/V": {"r²SCAN+rVV10": 0.35, "r²SCAN": 0.33, "PBEsol": 0.39, "LDA": 0.38, "HSE06": 0.33, "methods_agree_on_the_sign": "yes"}, "the wurtzite phase's thickness coupling kt², in %": {"r²SCAN+rVV10": 0.7, "r²SCAN": 0.7, "PBEsol": 0.7, "LDA": 0.8, "HSE06": 0.6, "methods_agree_on_the_sign": "yes"}, "the wurtzite phase's C33, in GPa": {"r²SCAN+rVV10": -20, "r²SCAN": -20, "PBEsol": -19, "LDA": -20, "HSE06": -20, "methods_agree_on_the_sign": "yes"}}, "r²SCAN+rVV10_structure_of_the_wurtzite_phase": {"cell_A": [[9.336, 0.0, 0.0], [0.0, 10.78, 0.0], [0.0, 0.0, 9.951]], "fractional_positions": {"Al": "0.9998 0.0003 0.0000; 0.1662 0.2507 0.9997; 0.0011 0.1667 0.2503; 0.1661 0.4176 0.2502; 0.0004 0.9988 0.4992; 0.1676 0.2518 0.4995; 0.0006 0.1664 0.7490; 0.1667 0.4169 0.7495; 0.0004 0.5007 0.9995; 0.1664 0.7494 0.0003; 0.0004 0.6685 0.2504; 0.1645 0.9154 0.2498; 0.9988 0.5002 0.5001; 0.1640 0.7502 0.4999; 0.0003 0.6666 0.7499; 0.1675 0.9170 0.7511; 0.3325 0.0004 0.0002; 0.4998 0.2492 0.9996; 0.3323 0.1692 0.2507; 0.4963 0.4132 0.2509; 0.4989 0.2522 0.5002; 0.3329 0.1658 0.7508; 0.4989 0.4164 0.7508; 0.3327 0.5008 0.9997; 0.4981 0.7502 0.0018; 0.3321 0.6685 0.2503; 0.4998 0.9158 0.2426; 0.3333 0.5013 0.4994; 0.5024 0.7451 0.5021; 0.3325 0.6675 0.7496; 0.4984 0.9178 0.7544; 0.6676 0.9998 0.0009; 0.8337 0.2485 0.9996; 0.6663 0.1658 0.2502; 0.8372 0.4126 0.2504; 0.6710 0.0005 0.5004; 0.8329 0.2491 0.5001; 0.6657 0.1664 0.7495; 0.8340 0.4156 0.7509; 0.6668 0.4984 0.9930; 0.8359 0.7514 0.0006; 0.8361 0.9163 0.2496; 0.6676 0.5012 0.5047; 0.8336 0.7495 0.5016; 0.6671 0.6677 0.7504; 0.8337 0.9172 0.7498", "Mg": "0.3308 0.0015 0.4980; 0.6682 0.6679 0.2488", "N": "0.0002 0.0026 0.1899; 0.1655 0.2521 0.1900; 0.9998 0.1673 0.4412; 0.1656 0.4193 0.4407; 0.0000 0.0002 0.6908; 0.1667 0.2506 0.6910; 0.0001 0.1671 0.9400; 0.1666 0.4174 0.9408; 0.9977 0.5003 0.1907; 0.1667 0.7484 0.1900; 0.9986 0.6649 0.4416; 0.1561 0.9106 0.4363; 0.9991 0.4993 0.6910; 0.1662 0.7499 0.6911; 0.0005 0.6658 0.9396; 0.1657 0.9161 0.9431; 0.3331 0.0017 0.1943; 0.5015 0.2502 0.1898; 0.3343 0.1789 0.4369; 0.5030 0.4198 0.4396; 0.3342 0.9998 0.7019; 0.4998 0.2508 0.6915; 0.3329 0.1679 0.9428; 0.4995 0.4166 0.9424; 0.3351 0.5004 0.1912; 0.4899 0.7537 0.1888; 0.3339 0.6687 0.4419; 0.3338 0.5003 0.6904; 0.4996 0.7521 0.6918; 0.3331 0.6663 0.9396; 0.5012 0.9169 0.9444; 0.6670 0.9999 0.1925; 0.8328 0.2491 0.1908; 0.6648 0.1655 0.4411; 0.8311 0.4162 0.4394; 0.6648 0.9993 0.6893; 0.8328 0.2496 0.6907; 0.6666 0.1663 0.9406; 0.8337 0.4158 0.9425; 0.8444 0.7551 0.1869; 0.6679 0.6654 0.4525; 0.8318 0.9163 0.4412; 0.6668 0.4990 0.6956; 0.8341 0.7506 0.6932; 0.6667 0.6658 0.9445; 0.8330 0.9179 0.9398", "O": "0.5130 0.9098 0.4352; 0.6670 0.4859 0.1846"}}, "run_times": ["one phase's search with PET-MAD, and its r²SCAN+rVV10 relaxations in our DFT code, 2 runs (96 atoms): 353 to 1,097 s each on 8 vCPUs (AMD EPYC, Intel Xeon).", "r²SCAN+rVV10 relaxations and responses to fields and strains, for 1 phase, in our DFT code (96 atoms): 819 s on 16 vCPUs (Intel Xeon).", "the phases relaxed again in r²SCAN, in our DFT code, with steps from PET-MAD (96 atoms): 37 s on 8 vCPUs (AMD EPYC).", "r²SCAN relaxations and responses to fields and strains, for 1 phase, in our DFT code (96 atoms): 981 s on 16 vCPUs (Intel Xeon).", "the phases relaxed again in PBEsol, in our DFT code, with steps from PET-MAD (96 atoms): 38 s on 8 vCPUs (AMD EPYC).", "PBEsol relaxations and responses to fields and strains, for 1 phase, in our DFT code (96 atoms): 378 s on 16 vCPUs (Intel Xeon 6975P-C).", "the phases relaxed again in LDA, in our DFT code, with steps from PET-MAD (96 atoms): 28 s on 8 vCPUs (AMD EPYC).", "LDA relaxations and responses to fields and strains, for 1 phase, in our DFT code (96 atoms): 497 s on 16 vCPUs (Intel Xeon).", "HSE06 relaxations and responses to fields and strains, for 1 phase, in our DFT code (96 atoms): 4,527 s on 16 vCPUs (Intel Xeon 6975P-C)."]}